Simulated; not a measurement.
{"formula": "La2Au3Ga", "space_group": "Imm2", "property": "Mössbauer parameters", "of": {"nucleus": "197Au"}, "method": {"name": "r²SCAN", "program": "dft", "known_error": "Those of linear gold(I) were 11 to 38% too small, and those of square-planar gold(III) up to 1.9 mm/s off, most of all where the measured one is near zero."}, "notes": ["Spin–orbit coupling is left out, which can move the gradients at and beside Au. In our tests it moved some heavy elements' by next to nothing, and Bi's in Bi₂Se₃ by over half.", "Where the asymmetry is near 1, the signs and Vzz's axis say little.", "The line was fitted to shifts from −1.47 to +2.45 mm/s, so one outside that range may be further off."], "structure": {"cell": {"a": 4.073, "b": 4.347, "c": 16.851}, "sites": [["La", "2a", 0, 0, 0], ["La", "2b", 0, 0.5, 0.2479], ["Au", "2a", 0, 0, 0.4234], ["Au", "2a", 0, 0, 0.5871], ["Au", "2b", 0, 0.5, 0.8148], ["Ga", "2b", 0, 0.5, 0.6606]], "relaxed_in": "r²SCAN", "starting_structure": "a calculated one from the Alexandria database"}, "values": {"sites": {"Au1": {"isomer_shift_mm_per_s": null, "quadrupole_splitting_mm_per_s": -4.14, "Vzz_1e21_V_per_m2": -34.6, "asymmetry": 0.9, "Vzz_axis": "along c (towards a neighbouring Au)"}, "Au2": {"isomer_shift_mm_per_s": null, "quadrupole_splitting_mm_per_s": 4.71, "Vzz_1e21_V_per_m2": 44.4, "asymmetry": 0.07, "Vzz_axis": "along a"}, "Au3": {"isomer_shift_mm_per_s": null, "quadrupole_splitting_mm_per_s": -4.02, "Vzz_1e21_V_per_m2": -33.1, "asymmetry": 0.96, "Vzz_axis": "along c (towards a neighbouring Ga)"}}}, "ground_state": {"method": "r²SCAN", "program": "dft", "energy_above_hull_meV_per_atom": 66, "magnetic_order": "none"}, "notes_on_the_results": {"notes": ["The parameters are for atoms at rest. Velocities are for the γ ray of 77.3 keV. The splitting has the sign of eQVzz, for the ground level's tabulated quadrupole moment Q of +547 mb (Stone, IAEA, INDC(NDS)-0833, 2021). A site's number counts its element's sites in the structure's order.", "At Au1 the isomer shift comes out as +5.23 mm/s.", "At Au2 the isomer shift comes out as +5.02 mm/s.", "At Au3 the isomer shift comes out as +5.58 mm/s.", "By Löwdin's projections in the DFT code, Au1's d orbitals hold 9.65 electrons, and dxy + dx²−y² − (dxz + dyz)/2 − dz² is 0.00, with z along the axis of Vzz; Au2's d orbitals hold 9.58 electrons, and dxy + dx²−y² − (dxz + dyz)/2 − dz² is −0.05, with z along the axis of Vzz; Au3's d orbitals hold 9.61 electrons, and dxy + dx²−y² − (dxz + dyz)/2 − dz² is +0.02, with z along the axis of Vzz. These counts move charge from anions to cations, so they compare only between sites with like neighbours, and to about 0.03 electron. A positive imbalance makes Vzz more positive, but uneven p orbitals, which aren't counted, often outweigh it.", "The isomer shift is against a source in Pt, from the density at the nucleus by a straight line that is fitted to the measured shifts of 12 sites. It misses those by nearly a fifth of their range, so the shift isn't given as a value.", "The remaining notes are on the crystal's structure and ground state.", "Another structure of this formula, one from Alexandria in space group Pmm2, lies 66 meV per atom below the crystal."]}, "run_times": {"this_property": ["r²SCAN single point with electric field gradients (6 atoms, 3,087 k-points): 2.8 min on 4 vCPUs (Intel Xeon).", "r²SCAN single point with electric field gradients on a coarser k-mesh as a check (6 atoms, 1,296 k-points): 46 s on 4 vCPUs (Intel Xeon).", "r²SCAN single point (6 atoms, 576 k-points): 62 s on 4 vCPUs (Intel Xeon).", "Together these used 18 vCPU-minutes."]}}